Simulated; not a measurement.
{"formula": "Zr2InC", "space_group": "P6_3/mmc", "property": "the elastic constants, and the bulk, shear and Young's moduli", "method": {"name": "small strains, starting from the crystal as relaxed in r²SCAN+D3", "program": "our DFT code", "run_in": "r²SCAN+D3", "as_run": ["Our DFT code strained the relaxed crystal, in r²SCAN+D3."], "in_general": "The cell is strained slightly along each independent direction, its atoms are relaxed, and the elastic constants are read from the stresses, in the ground state's own method and magnetic order. The moduli are Hill's means for a dense polycrystal at 0 K. They say how a perfect crystal gives at first, and nothing of when it yields or breaks. Our DFT code, VASP or ABINIT gives the forces and stresses, and our own scripts fit the constants to them. Outside our DFT code they also relax the atoms, and they correct VASP's stress for its cutoff."}, "notes": ["Our DFT code strained the relaxed crystal, in r²SCAN+D3."], "structure": {"cell": {"a": 3.349, "c": 14.954}, "sites": [["Zr", "4f", "1/3", "2/3", 0.5828], ["In", "2c", "1/3", "2/3", 0.25], ["C", "2a", 0, 0, 0]], "relaxed_in": "r²SCAN+D3", "starting_structure": "a calculated one from the Materials Project"}, "values": {"bulk_modulus_in_GPa": 131, "shear_modulus_in_GPa": 92, "Young's_modulus_in_GPa": 223}, "notes_on_the_results": {"notes": ["Elastic constants in GPa (atoms relaxed under strains of about 2%, x along a and y in the plane of a and b): C₁₁ = 271, C₁₂ = 68.0, C₁₃ = 65.5, C₃₃ = 242, C₄₄ = 82.3.", "A polycrystal, by Hill's mean: bulk modulus 131 GPa, shear modulus 91.8 GPa, Young's modulus 223 GPa, Poisson's ratio 0.22."]}, "run_times": {"this_calculation": ["Our DFT code, r²SCAN+D3 relaxation in a fixed cell for the elastic constants, 4 runs (8 atoms, 2,000 k-points): from 12 s (3 steps) to 80 s (4 steps) on 16 vCPUs (AMD EPYC), summing to 3.1 min."]}}